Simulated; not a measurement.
{"formula": "SrRhSn", "space_group": "P4/nmm", "property": "electric field gradients and quadrupole couplings", "method": {"name": "r²SCAN+rVV10", "program": "dft", "known_error": "In our tests on 74 crystals, 83 quadrupole couplings of various elements lay typically 10% from the measured ones, and within 25% four times in five, though small ones can be far off."}, "notes": ["The gradients are for atoms at rest. Vzz is the tensor's principal value of largest size. A coupling is the size of eQVzz/h, for the isotope's tabulated quadrupole moment Q (Stone, IAEA, INDC(NDS)-0833, 2021).", "Spin–orbit coupling is left out, which can move the gradients at and beside Sn. In our tests it moved some heavy elements' by next to nothing, and Bi's in Bi₂Se₃ by over half."], "caution": "Some of these results are doubtful; see the notes after them.", "structure": {"origin_choice": 2, "cell": {"a": 4.523, "c": 7.453}, "sites": [["Sr", "2c", 0.25, 0.25, 0.3157], ["Rh", "2a", 0.75, 0.25, 0], ["Sn", "2c", 0.25, 0.25, 0.8089]], "relaxed_in": "r²SCAN+rVV10", "starting_structure": "a guess, made by putting other elements into a structure that a learned potential had relaxed, and scaling its cell"}, "values": {"sites": {"Sr": {"Vzz_1e21_V_per_m2": -0.72, "asymmetry": 0.0, "Vzz_axis": "along c", "isotope": "87Sr", "quadrupole_coupling_size_MHz": 5.33, "highest_NQR_line_MHz": 0.888}, "Rh": {"Vzz_1e21_V_per_m2": -2.07, "asymmetry": 0.0}, "Sn": {"Vzz_1e21_V_per_m2": -2.51, "asymmetry": 0.0}}}, "ground_state": {"method": "r²SCAN+rVV10", "program": "dft", "energy_above_hull_meV_per_atom": 17, "magnetic_order": "none"}, "notes_on_the_results": {"notes": ["At Sr, a coarser mesh of k-points changes the gradient by 6%.", "At Rh and Sn, a coarser mesh of k-points may change the gradient by up to a quarter, or by 0.04 × 10²¹ V/m² where it is small.", "The remaining notes are on the crystal's structure and ground state.", "The crystal's relaxation moved far from the starting structure.", "The crystal's strongest bonds, judged by their lengths, formed layers before its relaxation, and now form a three-dimensional network."]}, "run_times": {"this_property": ["r²SCAN+rVV10 single point with electric field gradients (6 atoms, 2,592 k-points): 11 s on 16 vCPUs (AMD EPYC).", "r²SCAN+rVV10 single point with electric field gradients (6 atoms, 1,210 k-points): 21 s on 4 vCPUs (AMD EPYC).", "Together these used 4.3 vCPU-minutes."]}}